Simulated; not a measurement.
{"material": "amorphous La₈₈Al₁₂ oxide", "nominal_atomic_percent": {"Al": 4.8, "La": 35.2, "O": 60.0}, "how_its_cells_were_made": "The learned potential PET-MAD-S 1.6 cooled 6 melts of about 100 atoms (starting temperature 3600 to 3900 K) at 80 to 86 K/ps, with its pressure corrected to DFT's, to 45% of their starting temperature, and then to 300 K in a few ps. VASP, in r²SCAN+rVV10 without spin, then relaxed each glass's atoms and volume at 0 K. Springs kept the hot anions from pairing. So fast a quench leaves more disorder than a real glass has, and the composition may really crystallise or unmix.", "cell": "Number 6 of 6. One cell's values scatter about the glass's.", "atoms_in_the_cell": {"Al": 5, "La": 35, "O": 60}, "structure": {"method": "A learned potential's quench, last relaxed in r²SCAN+rVV10 by our DFT code.", "cubic_cell_side_angstrom": 11.763, "positions_angstrom": {"Al": [[11.45, 10.16, 6.49], [11.25, 10.21, 0.48], [1.81, 1.82, 8.93], [3.64, 2.08, 11.15], [7.98, 6.65, 10.2]], "La": [[11.61, 4.05, 3.1], [2.1, 10.25, 10.66], [4.41, 6.03, 4.98], [10.62, 6.99, 1.0], [10.58, 0.45, 9.8], [8.56, 3.44, 5.31], [2.73, 2.91, 5.0], [2.0, 6.75, 10.97], [2.61, 8.11, 7.41], [3.76, 4.35, 1.62], [2.58, 10.83, 4.5], [6.14, 9.6, 4.49], [5.47, 2.63, 7.32], [10.8, 7.88, 9.14], [7.44, 3.43, 0.57], [8.15, 11.68, 6.96], [1.98, 7.84, 2.5], [5.02, 5.48, 9.05], [9.83, 9.39, 3.92], [7.9, 6.03, 3.03], [5.43, 7.21, 0.63], [8.71, 3.81, 8.88], [4.55, 10.51, 1.23], [1.56, 1.12, 1.71], [3.49, 11.59, 7.48], [5.86, 1.57, 3.82], [11.51, 1.4, 6.0], [5.89, 9.28, 8.68], [7.66, 6.91, 6.65], [11.6, 3.73, 11.44], [8.11, 9.75, 0.53], [6.53, 0.71, 10.39], [1.49, 4.58, 7.78], [11.57, 6.62, 5.42], [9.36, 0.98, 2.51]], "O": [[0.38, 6.57, 7.58], [6.48, 7.15, 4.61], [8.39, 0.09, 9.22], [4.23, 9.81, 5.95], [1.83, 1.99, 7.16], [2.34, 10.31, 2.32], [3.43, 8.47, 0.33], [9.21, 5.81, 5.08], [6.34, 5.2, 1.56], [10.58, 8.64, 6.37], [11.5, 7.71, 3.32], [7.37, 9.39, 6.72], [5.13, 2.61, 0.23], [3.77, 4.37, 6.8], [9.58, 2.35, 7.12], [1.22, 8.49, 9.44], [0.41, 11.63, 0.08], [4.22, 1.22, 5.66], [1.45, 0.16, 9.18], [7.02, 1.74, 5.81], [11.45, 6.0, 10.55], [9.63, 2.67, 10.72], [7.76, 2.76, 3.0], [4.08, 5.65, 11.31], [7.78, 0.54, 0.76], [4.8, 11.31, 3.38], [1.44, 10.11, 6.63], [0.54, 2.95, 9.36], [3.49, 0.39, 11.65], [2.0, 3.34, 2.81], [10.17, 10.5, 1.84], [10.23, 10.1, 10.81], [2.23, 2.87, 0.09], [7.71, 5.03, 10.71], [6.66, 2.83, 9.3], [11.2, 10.98, 4.92], [0.48, 8.74, 0.5], [3.68, 9.72, 8.89], [1.1, 5.81, 1.34], [8.84, 6.45, 8.66], [8.77, 7.97, 2.28], [4.7, 3.73, 3.91], [3.92, 6.51, 2.64], [1.53, 1.03, 4.19], [5.77, 0.06, 8.14], [2.85, 6.12, 8.87], [6.18, 10.17, 10.98], [3.51, 2.18, 9.37], [6.14, 9.06, 2.02], [2.3, 7.18, 5.09], [9.76, 4.96, 1.76], [11.3, 2.27, 1.62], [0.61, 4.26, 5.5], [8.92, 7.73, 11.15], [10.33, 2.35, 4.27], [6.34, 7.28, 10.01], [7.05, 4.56, 7.01], [10.63, 11.33, 7.53], [5.18, 7.16, 7.39], [8.03, 11.09, 4.12]]}}, "density": {"method": "The volume that VASP's r²SCAN+rVV10 gave after the learned potential's quench.", "known_error": "It was 4% from the measured density (root mean square) in 45 oxide glasses and dense films.", "g_per_cm3": 6.08}, "thermal_conductivity": {"method": "Calculated by the harmonic theory of Allen and Feldman, in r²SCAN+rVV10 without spin, by our plane-wave PAW DFT code. That relaxed the cell's atoms again at its volume, to 0.003 eV/Å, and found its force constants by perturbation theory, at 500 eV and Γ. They were interpolated to 4×4×4 wavevectors, with the long-ranged forces of the Born charges. A mode's diffusivity sums its couplings to the others by the heat flux, and we gave that sum's delta function a Gaussian's standard deviation of 0.82 meV, which is four spacings of the lower half of the modes. The modes have Bose–Einstein statistics, and the structure is frozen at every temperature. Anharmonicity, the long free paths of sound waves, any electrons' heat and a film's interfaces are left out.", "known_error": "It usually reads low, and it failed its check on films. For about 55 bulk oxide glasses at room temperature, it gave a median 0.8 of the measured value, and 0.65 to 1.1 for eight in ten. About a quarter of those were measured as diffusivities, which we multiplied by our own heat capacities. For 19 oxide and nitride films the median was 0.8 too, but that range was 0.5 to 1.6, and it predicted the changes between one laboratory's films no better than assuming none. In–Zn and In–Ga–Zn oxides read 0.45 to 0.75, and no oxide of Hf or Zr could be checked. Other temperatures are nearly unchecked, and the cold values can be much lower still, as Si₃N₄'s was at 100 K.", "cautions": ["Some of these results are doubtful; see the notes after them."], "at_300_k_w_per_m_k": 0.751, "along_x_y_and_z_at_300_k_w_per_m_k": [0.748, 0.742, 0.763], "by_temperature_w_per_m_k": {"100 K": 0.453, "150 K": 0.585, "200 K": 0.666, "250 K": 0.718, "300 K": 0.751, "400 K": 0.789, "500 K": 0.809, "600 K": 0.821}, "notes_on_the_results": {"cautions": ["In this cell, some interpolated modes away from Γ are imaginary, and are left out."]}}, "dielectric_response": {"method": "Perturbation theory in r²SCAN+rVV10 by our DFT code, on a shifted 2×2×2 mesh, with the ions' part from the harmonic modes at Γ. One soft mode can dominate that part in a cell.", "known_error": "These weren't themselves checked against measurements. In 356 oxide cells both constants were a median 2% above those of a method in VASP, whose static constant erred by about 25% against measured oxides. That one was 1.6 to 1.8 times too high for five of nine films with much La or Zr, and only 0.4 to 0.6 of the four highest measured constants, those of Nb₂O₅, SrTa₂O₆, LaLuO₃ and a bismuth borate.", "electronic_dielectric_constant": 4.23, "static_dielectric_constant": 26.8, "mean_born_charges_e": {"Al": 2.62, "La": 4.04, "O": -2.58}}, "run_times": ["r²SCAN+rVV10 relaxation, perturbation theory with a field and Allen–Feldman sums in our DFT code (100 atoms): 550 s on 16 vCPUs (AMD EPYC)."]}